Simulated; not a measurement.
{"formula": "Ca6Cr2N6H", "space_group": "R-3", "property": "magnetic ground state among collinear orders", "method": {"name": "r²SCAN", "program": "dft", "known_error": "On insulators without a U in our tests, it told rightly whether a magnet has a net moment or is an antiferromagnet in 124 of 135, missed measured ordered moments by 0.4 μB on average, and gave an order to 9 of 22 that really have none. Its competing phases and elements may have used one too. Put on one zero, their energies agreed within 0.13 meV per atom in nine of ten, but about one magnetic run in fifty ended in another state."}, "notes": ["The moments are spins alone, and a site's is that within a sphere whose radius is about 0.4 of its atom's shortest bond."], "caution": "Some of these results are doubtful; see the notes after them.", "structure": {"cell": {"a": 8.964, "c": 9.18}, "sites": [["Ca", "18f", 0.0541, 0.2688, 0.1586], ["Cr", "6c", 0, 0, 0.3762], ["N", "18f", 0.0444, 0.2104, 0.6813], ["H", "3a", 0, 0, 0]], "relaxed_in": "r²SCAN", "starting_structure": "a calculated one from the Materials Project"}, "values": {"magnetic_order": "antiferromagnetic", "kind_of_order_is_decided_in_this_method": false, "net_moment_μB_per_formula_unit": 0.0, "site_moments_μB": {"Cr": [1.04, -1.04, 0.5, -0.5], "N": [0.03, -0.03]}, "list_of_orders": [{"order": "spins opposed in all of the Cr–Cr pairs at 2.21 Å and half at 5.23 Å (0.2 to 0.6 μB on Cr)", "energy_meV_per_magnetic_atom": -1.6}, {"order": "parallel spins (0.5 μB on only half of the Cr)", "energy_meV_per_magnetic_atom": -0.4}, {"order": "parallel spins (0.2 μB on Cr)", "energy_meV_per_magnetic_atom": 0}, {"order": "spins opposed in none of the Cr–Cr pairs at 2.21 Å and 1/3 at 5.23 Å (0.2 μB on Cr)", "energy_meV_per_magnetic_atom": 15.8}, {"order": "the ground state's order (spins opposed in half of the Cr–Cr pairs at 2.21 Å and 1/6 at 5.23 Å)", "energy_meV_per_magnetic_atom": 26}]}, "ground_state": {"method": "r²SCAN", "program": "dft", "energy_above_hull_meV_per_atom": 0}, "notes_on_the_results": {"notes": ["By their coarse meshes of k-points, the list's energies can be several meV off.", "The magnetic order is undecided, since the states that were compared may fill their orbitals differently. The values are for the one that ends lowest. Spins are opposed in all of the Cr–Cr pairs at 2.27 Å.", "This is the lowest state found from 17 collinear starts. The list's distances and energies, per magnetic atom, are from rougher runs with fewer k-points, on the structure relaxed from parallel spins. With the two compared states relaxed and with the full k-points, this state lies 55 meV per magnetic atom below the state that is the list's zero. The order that is lowest in the list ends 34 meV per magnetic atom above this one. The list leaves out further states, from +18.4 up. The atoms that count as magnetic here are half of the Cr.", "This order drops a symmetry axis through the Cr ions, whose partly filled d level can then take a filling of its orbitals that parallel spins may have missed. So its difference from parallel spins may not be a coupling of the spins, and the order is in doubt.", "In its magnetic order, a distortion shifts atoms by up to 0.04 Å, which is averaged out in the structure that is given. Before that averaging, half of Cr has 3 N at 1.77 Å and half has 3 N (2 at 1.83 and 1 at 1.84 Å).", "Calculated moments can open a gap as narrow as this crystal's in one that is really a metal, as r²SCAN's do in TaSe₂, though a real gap may also be wider."]}}